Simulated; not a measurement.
{"formula": "BaGa2SiS6", "space_group": "P1", "property": "large polarons", "method": {"name": "r²SCAN, by Fröhlich's model and Feynman's solution of it, from the band masses, the Born charges and the vibrations at Γ", "program": "dft", "known_error": "In our tests on six simple semiconductors and halides, the electrons' coupling lay within 20% of the value that follows from measurements in five (listed by Devreese, arXiv:cond-mat/0004497) and was half of it in CuCl (whose measured phonon we took from memory), and holes, edges of d or f bands and compounds of Pb, Bi or Po weren't tested."}, "notes": ["Masses are in electron masses, at the polar phonons' energy from each band edge, and α is the Fröhlich coupling. The model leaves out short-range forces, which can trap a carrier whatever its α.", "Here k is in the reciprocal vectors of the cell that is given.", "The remaining notes are on the crystal's structure and ground state.", "The gap in r²SCAN is typically 20 to 30% too narrow, by our tests."], "caution": "Some of these results are doubtful; see the notes after them.", "structure": {"cell": {"a": 6.167, "b": 6.251, "c": 6.412, "alpha": 99.25, "beta": 104.03, "gamma": 98.06}, "sites": [["Ba", "1a", 0, 0, 0], ["Ga", "1a", 0.5269, 0.3882, 0.8246], ["Ga", "1a", 0.7881, 0.527, 0.418], ["Si", "1a", 0.3709, 0.8157, 0.5566], ["S", "1a", 0.1132, 0.5954, 0.2998], ["S", "1a", 0.2443, 0.1177, 0.5805], ["S", "1a", 0.4237, 0.7284, 0.8695], ["S", "1a", 0.5669, 0.2587, 0.1388], ["S", "1a", 0.6794, 0.8636, 0.4655], ["S", "1a", 0.8668, 0.4395, 0.7527]], "relaxed_in": "r²SCAN", "starting_structure": "a calculated one from the Materials Project"}, "values": {"electron_frohlich_coupling": 2.12, "electron_polaron_binding_meV": 50, "electron_polaron_mass_m_e": 0.74, "hole_frohlich_coupling": null, "hole_polaron_binding_meV": null, "hole_polaron_mass_m_e": null, "mean_longitudinal_polar_phonon_meV": 23}, "ground_state": {"method": "r²SCAN", "program": "dft", "energy_above_hull_meV_per_atom": 0, "magnetic_order": "none"}, "notes_on_the_results": {"notes": ["ε∞ is 5.09 and ε₀ is 12.2, and 1/ε∞ − 1/ε₀, as a mean over directions, is 0.114. The longitudinal polar modes that screen most lie between 9 and 68 meV. One mean stands for them only roughly.", "Electrons, at the zone-boundary point k = (0, 0.5, −0.5): the conductivity mass is 0.47, and α uses ⟨√m⟩² = 0.50. Summed over the polar modes, α is 2.12, and with a mean phonon of 23 meV the length √(ħ/2mω) is 18.2 Å. The polaron is bound by 49.9 meV, and its mass is 0.74. With the band's anisotropy, the coupling is taken to add to the polaron's mass as α = 2.34 would in a round band.", "Holes, at a point near k = (0.28, 0.27, 0.24): the conductivity mass is 1.4, and α uses ⟨√m⟩² = 1.5. Summed over the polar modes, α is 3.64, and with a mean phonon of 23 meV the length √(ħ/2mω) is 10.6 Å. The polaron is bound by 87.6 meV, and its mass is 3.5. With the band's anisotropy, the coupling is taken to add to the polaron's mass as α = 4.04 would in a round band. By direction and band, the masses run from about 0.83 to 3.1 or more, so one mass stands for them only roughly. None of these numbers for the holes counts as a value, since in r²SCAN another valley at a point near k = (0.37, 0.05, −0.34), or a flat stretch of the band, lies within 0.05 eV of their edge, and the model leaves that out."]}, "run_times": {"this_property": ["r²SCAN DFPT Γ-point phonons, permittivity and Born charges with their ground state (10 atoms, 48 k-points, further k-points of its own for the field's response): 99 s on 4 vCPUs (Intel Xeon 6975P-C).", "r²SCAN single point with band energies, 2 runs (10 atoms, 48 k-points): 14 s (bands at 189 k-points) and 14 s (bands at 393 k-points) on 16 vCPUs (AMD EPYC).", "r²SCAN single point with band energies, 3 runs (10 atoms, 48 k-points): from 11 s (bands at 1 k-point) to 13 s (bands at 22 k-points) on 4 vCPUs (AMD EPYC), summing to 36 s.", "Together these used 16 vCPU-minutes."]}}